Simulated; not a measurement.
{"film": "amorphous In–Ga–Zn oxide (In:Ga:Zn = 2:1:3)", "defect": "an oxygen vacancy", "method": "Plane-wave PAW DFT in VASP 6.6.1, with the potentials In_d, Ga_d_GW, Zn, O and H, at 450 eV, in a periodic amorphous cell of about 72 metal atoms, made self-consistent at the one k-point (¼, ¼, ¼). Each run begins with a rough one in PBEsol, which in a charged cell gives a BRMIX warning, as it starts from neutral atoms. Every run is a single point at a structure that r²SCAN relaxed in our DFT code, in a cell that a learned potential had quenched. A defect's structure is a minimum from a search about one site. It needn't be the lowest there, nor its charge the stable one. The cell has one defect for about 100 O, and a uniform background cancels any charge. Its O are matched to the perfect film's by the least movement, which also names any vacant site, and a distance from the defect is from the nearest of that site and its H. The O K edge is the absorption of X-rays by one O's 1s electron, in the dipole approximation, as the mean of three polarisations. The cell is made self-consistent, without spin, with a whole 1s electron or half of one taken from that O and from the cell, in the meta-GGA r²SCAN or LAK. With that density held, the empty levels are found at four special k-points. A line's energy is its level, plus the cost in total energy of the whole hole in the same functional, plus one constant for each method, which puts crystalline ZnO's highest peak at 537.6 eV, the median of seven published spectra, which span 1.1 eV. Lines are Gaussians, 1 eV wide at half height, and there are no vibrations or excitations of a second electron. Everything is for 528 to 548 eV. The edge is where the cross-section first reaches 0.25 Mb, the mean energy is weighted by it, and a peak is a maximum that stands out by 3% of the highest. An initial-state shift is the depth of r²SCAN's 1s level with no hole, less the mean in the perfect cell. For that, the levels of the half of the atoms that lie furthest from the defect are aligned with the perfect cell's. The O is the hydroxyl's, or at a vacancy the one within 4 Å whose level the vacancy changes most, up or down. It's compared with the O at the same site of the perfect film. A film's spectrum would be the mean over all its O. The initial-state shifts aren't corrected for the charged defect's periodic images or background. In, Ga and Zn count as bonded to O within 2.65, 2.35 and 2.5 Å, and to H within 2.45, 2.2 and 2.25, and H to O within 1.3.", "film's_making": "The film is modelled by 7 cubic, periodic and stoichiometric cells of 162 atoms, with no surface and no hydrogen of their own. A learned potential cooled each from a melt, at 10 K/ps from 1,900 to 700 K, at no pressure. 3 more of this film's cells were dropped for beginning to crystallise. r²SCAN relaxed the cells to zero pressure, though a cube keeps a shear stress of about 1 GPa, and aged them: it put a vacancy (neutral, and +2) or a proton at each O, or a hydride beside each metal atom, relaxed, undid that and relaxed again, and kept any form that was over 0.04 eV lower with no O–O or metal–metal bond. A wider search can still find lower ones. A sputtered or ALD film isn't made so, and its structure may differ.", "known_errors": "At three sites in r²SCAN with a whole hole, a 3×3×3 mesh in place of the four k-points changed the cross-section by 1% on average, and moved the edge and peaks by at most 0.1 eV, though a faint peak can come or go. No larger cell was tried, and no second code has repeated a spectrum.", "lab_check": "Six measured peaks of crystalline β-Ga₂O₃, In₂O₃ and Mg(OH)₂ were compared with our nearest ones. On the scale that we had fixed beforehand, from the highest peaks of ZnO and MgO, r²SCAN's with a whole hole were 1.0 eV off on average, or 30% of the peaks' spacing, which misses our bar of 15%. That matched different peaks of MgO, so after seeing the spectra we set the scale here on ZnO alone. On it the miss is 0.5 eV (15%) with a whole hole in either functional, which is no fresh test. Half a hole does as well on the oxides, but gives no separate first peak in the hydroxide. The heights weren't checked, and we found no measured spectrum of a film like these or of a defect.", "series": "O K edges: oxygen vacancies in amorphous In–Ga–Zn oxide (In:Ga:Zn = 2:1:3)", "cell": {"name": "cell 5, site 154", "atoms_with_no_defect": "In24 Ga12 Zn36 O90", "side_Å": 12.71, "film's_density_g/cm³": 6.06}, "charge": "+2", "metals_about_the_vacant_site_in_the_perfect_film": "InGaZn2", "atoms_within_4_Å_of_the_defect_or_described_below,_by_their_numbers_in_this_cell,_xyz_in_Å": "the vacant site: 0.00 0.00 0.00; O 157: -0.15 1.78 -0.25; Zn 36: -1.85 1.04 0.51; O 141: 1.79 -1.25 0.58; Ga 27: 0.37 1.15 -1.93; Zn 52: 1.30 0.11 2.02; In 4: 0.34 -2.59 -0.12; O 160: -2.31 -0.82 0.99; O 153: -0.74 0.14 -2.94; O 77: -0.25 -0.39 3.02; O 154: 2.21 0.89 -1.96; O 95: -1.33 -2.48 -1.41; O 89: 1.35 -2.14 -2.04; O 109: -2.98 0.83 -1.09; Zn 41: -0.38 -1.71 -2.95; Zn 59: -1.58 -1.73 2.61; O 119: 0.82 2.02 2.77; In 9: 3.09 -1.06 -1.54; O 151: -2.05 2.43 1.79; Zn 62: -1.12 1.47 3.15; Ga 33: -0.51 3.50 -1.00; In 23: -3.32 -1.46 -0.77; O 110: -0.77 -3.26 1.70; O 130: 0.19 2.91 -2.59; Zn 67: 0.77 3.52 1.57", "O": "atom 157", "is": "the most changed O within 4 Å", "neighbours_(and_how_many_O_each_metal_has)": "Ga at 1.87 Å (4 O), Ga at 1.92 Å (4 O), Zn at 2.00 Å (4 O)", "from_the_defect_Å": 1.8, "in_the_perfect_film": "Ga at 1.84 Å (4 O), Zn at 1.90 Å (4 O), Ga at 1.97 Å (5 O)", "moved_from_there_Å": 1.06, "initial-state_shift_in_r²SCAN_eV": 0.41, "of_which_the_change_from_the_perfect_film_eV": 0.67, "absorption_in_the_perfect_film": {"cross-section_in_Mb_at_every_0.5_eV_from_528_eV": {"r²SCAN, whole hole": "0.00 0.00 0.00 0.00 0.00 0.01 0.02 0.06 0.14 0.28 0.50 0.79 0.95 0.95 0.94 0.93 0.95 0.96 0.86 0.73 0.67 0.61 0.59 0.65 0.65 0.55 0.47 0.45 0.41 0.35 0.36 0.39 0.38 0.39 0.42 0.44 0.47 0.47 0.43 0.40 0.39", "r²SCAN, half a hole": "0.00 0.00 0.00 0.00 0.01 0.02 0.05 0.09 0.17 0.28 0.45 0.64 0.75 0.91 1.02 1.04 0.99 0.99 0.99 0.95 0.86 0.77 0.81 0.87 0.81 0.68 0.64 0.59 0.49 0.45 0.47 0.46 0.46 0.47 0.49 0.53 0.55 0.51 0.47 0.46 0.46", "LAK, whole hole": "0.00 0.00 0.00 0.00 0.00 0.01 0.03 0.07 0.16 0.31 0.52 0.78 0.90 0.90 0.93 0.92 0.91 0.91 0.80 0.69 0.65 0.59 0.58 0.63 0.62 0.52 0.44 0.43 0.40 0.35 0.35 0.39 0.39 0.40 0.42 0.45 0.46 0.45 0.41 0.38 0.38"}, "peaks_in_eV_(and_Mb)": {"r²SCAN, whole hole": "534.1 (0.96), 536.3 (0.97), 539.7 (0.67), 546.2 (0.48)", "r²SCAN, half a hole": "535.3 (1.05), 539.5 (0.87), 545.9 (0.55)", "LAK, whole hole": "535.2 (0.93), 539.7 (0.64), 546.1 (0.47)"}, "edge_eV": {"r²SCAN, whole hole": 532.41, "r²SCAN, half a hole": 532.39, "LAK, whole hole": 532.31}, "mean_energy_eV": {"r²SCAN, whole hole": 538.92, "r²SCAN, half a hole": 539.22, "LAK, whole hole": 538.9}}, "absorption_with_the_defect": {"cross-section_in_Mb_at_every_0.5_eV_from_528_eV": {"r²SCAN, whole hole": "0.00 0.00 0.00 0.00 0.00 0.00 0.02 0.06 0.16 0.34 0.62 1.00 1.18 1.10 0.99 0.99 1.00 0.91 0.75 0.65 0.68 0.68 0.62 0.55 0.50 0.48 0.48 0.42 0.39 0.39 0.35 0.31 0.33 0.35 0.36 0.35 0.34 0.34 0.38 0.42 0.41", "r²SCAN, half a hole": "0.00 0.00 0.00 0.00 0.00 0.01 0.04 0.09 0.17 0.29 0.49 0.76 1.01 1.08 1.12 1.19 1.21 1.09 0.93 0.86 0.87 0.83 0.81 0.76 0.68 0.66 0.61 0.56 0.54 0.48 0.42 0.41 0.41 0.43 0.42 0.40 0.39 0.41 0.44 0.45 0.44", "LAK, whole hole": "0.00 0.00 0.00 0.00 0.00 0.00 0.02 0.07 0.19 0.38 0.67 0.99 1.12 1.06 0.99 0.97 0.94 0.85 0.71 0.61 0.64 0.64 0.59 0.53 0.48 0.47 0.47 0.42 0.38 0.38 0.35 0.31 0.32 0.35 0.35 0.34 0.34 0.35 0.38 0.43 0.42"}, "peaks_in_eV_(and_Mb)": {"r²SCAN, whole hole": "534.0 (1.18), 538.2 (0.70)", "r²SCAN, half a hole": "535.8 (1.22)", "LAK, whole hole": "534.0 (1.12), 538.2 (0.65)"}, "edge_eV": {"r²SCAN, whole hole": 532.29, "r²SCAN, half a hole": 532.36, "LAK, whole hole": 532.19}, "mean_energy_eV": {"r²SCAN, whole hole": 538.48, "r²SCAN, half a hole": 538.8, "LAK, whole hole": 538.47}}, "change_from_the_perfect_film_eV": {"edge": {"r²SCAN, whole hole": -0.12, "r²SCAN, half a hole": -0.03, "LAK, whole hole": -0.12}, "mean energy": {"r²SCAN, whole hole": -0.44, "r²SCAN, half a hole": -0.42, "LAK, whole hole": -0.44}}, "run_times": ["r²SCAN ground state, with core levels and field gradients, in VASP, 2 runs (161 to 162 atoms): 558 to 600 s each on 16 vCPUs (AMD EPYC, Intel Xeon).", "r²SCAN single point with a core hole, and its absorption at that density, in VASP, 2 runs (161 to 162 atoms): 2,044 to 2,242 s each on 16 vCPUs (AMD EPYC, Intel Xeon).", "r²SCAN single point with half a core hole, and its absorption at that density, in VASP, 2 runs (161 to 162 atoms): 1,612 to 1,626 s each on 16 vCPUs (Intel Xeon).", "LAK single point with a core hole, and its absorption at that density, in VASP, 2 runs (161 to 162 atoms): 2,140 to 5,491 s each on 16 vCPUs (AMD EPYC).", "LAK ground state, with core levels and field gradients, in VASP, 2 runs (161 to 162 atoms): 502 to 900 s each on 16 vCPUs (AMD EPYC)."]}